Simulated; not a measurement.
{"formula": "Al2GeBr8", "space_group": "C2/m", "property": "lattice thermal conductivity", "of": {"temperature_K": 300}, "method": {"name": "the phonons' Boltzmann equation with three-phonon, four-phonon and isotope scattering, and wave-like tunnelling between branches, on forces from r²SCAN+rVV10", "program": "The DFT code, phono3py 4.13 and FourPhonon 1.3, with our own scripts for the force constants", "known_error": "Our test against measurement left out runs that failed such a check."}, "notes": ["The crystal is taken as perfectly ordered, and any mixing of its elements on one kind of site, as in a solid solution, would usually lower the conductivity, and greatly if their masses differ widely.", "An element's sites are numbered in the order in which the structure lists them.", "Wavevectors q are in the reciprocal axes of the conventional cell.", "The remaining notes are on the crystal's structure and ground state.", "The gap of a halide in r²SCAN+rVV10 is typically 25 to 35% too narrow, by our tests."], "caution": "Some of these results are doubtful; see the notes after them.", "structure": {"cell": {"a": 13.546, "b": 8.077, "c": 6.407, "beta": 94.47}, "sites": [["Al", "4i", 0.1807, 0, 0.6294], ["Ge", "2a", 0, 0, 0], ["Br", "4i", 0.1771, 0, 0.2654], ["Br", "4i", 0.3418, 0, 0.7522], ["Br", "8j", 0.0927, 0.2267, 0.7466]], "relaxed_in": "r²SCAN+rVV10", "starting_structure": "a calculated one from the Open Quantum Materials Database"}, "values": {"conductivity_W_per_m_K": null}, "ground_state": {"method": "r²SCAN+rVV10", "program": "dft", "energy_above_hull_meV_per_atom": 11, "magnetic_order": "none"}, "notes_on_the_results": {"notes": ["The conductivity isn't settled, since much of the heat would pass by tunnelling between modes, which this method overestimates in a crystal of weakly bound layers, chains or molecules.", "The solution itself came to 0.41 W/(m K), as a mean over directions. That and the figures below may be far off, and count as no values. The force constants were fitted to the forces in 128 randomly displaced supercells, with Born charges found by perturbation theory with r²SCAN.", "By direction, the solution came to 0.35 W/(m K) along a, 0.20 along b and 0.67 along c, and its principal values are 0.20, 0.33 and 0.68. The lowest lies along b. The lowest isn't settled, since much of it is tunnelling between modes, which this method overestimates across weakly bound layers or chains. The middle principal value, 0.33, may be too high, since 33% of it is tunnelling between modes, which this method overestimates across weakly bound chains or molecules.", "The heat capacity is 1.22 MJ/(m³ K). In displacements as large as classical thermal motion's, the cubic forces are 20% of the harmonic ones. The strongest bonds set that figure, which says little of a loosely held atom. Over all the modes, most of which carry little heat, the phonons' widths are on average 5.9% of their frequencies, and would be 3.8% without four-phonon scattering. Four-phonon collisions make 24% of the scattering of those that carry the heat.", "Half of the heat is carried by phonons below 27 cm⁻¹, and nine tenths below 151, in a spectrum that reaches 457 and whose widest gap runs from 206 to 353. Half is carried by free paths of over 3.6 nm, in modes that hold 2.6% of the heat capacity. Half is carried by phonons that are faster than 1.3 km/s, and half by those that live longer than 3.0 ps. These medians follow whichever modes still carry the heat, so more scattering can raise them.", "By frequency, in steps of 50 cm⁻¹ from zero, the shares of the heat are 66, 12, 12, 3, 0, 0, 0 and 5%, with 2% above 400. By branch, counted from the lowest at each wavevector, the first 6 carry 16, 23, 21, 2, 1 and 1%, and the other 27 together 35%.", "These are the 8 modes with the largest shares of the heat on this mesh of 990 wavevectors, each with its number of equivalent wavevectors, its frequency, speed and lifetime, and their joint share: branch 3 at q = (0, 0, 1/11), ×2, 14 cm⁻¹, 2.9 km/s, 18 ps, 2.2%; branch 3 at q = (0, 1/9, 1/11), ×4, 15 cm⁻¹, 2.6 km/s, 11 ps, 1.8%; branch 2 at q = (1/5, 0, 0), ×2, 7 cm⁻¹, 1.7 km/s, 29 ps, 1.3%; branch 2 at q = (0, 0, 1/11), ×2, 6 cm⁻¹, 1.5 km/s, 38 ps, 1.3%; branch 3 at q = (1/5, 0, 0), ×2, 10 cm⁻¹, 2.2 km/s, 17 ps, 1.3%; branch 2 at q = (1/5, 1/9, 0), ×4, 8 cm⁻¹, 1.4 km/s, 19 ps, 1.1%; branch 3 at q = (1/5, 1/9, 1/11), ×4, 19 cm⁻¹, 2.5 km/s, 7.1 ps, 1.0%; branch 3 at q = (1/5, 0, −1/11), ×2, 17 cm⁻¹, 2.5 km/s, 11 ps, 0.9%. The modes nearest Γ also stand for the longer waves that the mesh misses, so their shares, and those of the lowest frequencies, depend on the mesh. The four-phonon rates are sampled at random, so the lifetime and share of a mode that is scattered mostly that way can be far off.", "It would be 27% higher without four-phonon scattering, the same with one isotope of each element, and the same by relaxation times, which treat every collision as resisting the flow. Tunnelling between modes gives 28% of it, or 0.11 W/(m K), which is left out of the shares of the heat above. Our own correction for the longest sound waves, which phono3py's mesh samples poorly, gives 6% of the conductivity. In grains of 100 nm, whose walls scatter every phonon, it is 0.38 W/(m K), or 93% as much. That includes 0.11 W/(m K) of tunnelling, which was calculated again with the walls' scattering added to the modes' widths. Of the heat in those grains, tunnelling aside, half is carried below 29 cm⁻¹ and nine tenths below 154, and the lowest three branches carry 57%. Tunnelling isn't calculated again for the mean values without four-phonon scattering and with one isotope of each element, but is held at 0.11 W/(m K).", "By the fitted force constants, the lowest optical mode at Γ is 34 cm⁻¹, with 98% of its kinetic energy on Br (51% on Br2 and 44% on Br3); and the lowest mode of the waves that double the cell, at q = (1/2, 1/2, 0), is 13 cm⁻¹, with 81% of its kinetic energy on Br (49% on Br3 and 17% on Br1) and 12% on Ge. Under 40 cm⁻¹ the fit can be off by tens of cm⁻¹, and can hide a weak instability. A mode can be low because its atoms are heavy, so these shares needn't show which atom is held most loosely.", "At 300 K its phonons are strongly damped. Heat then also shifts their frequencies, which is left out, and can change the value by a third or more.", "A separate calculation of its harmonic spectrum, by frozen waves, found no imaginary mode at its own wavevectors.", "The remaining notes are on the crystal's structure and ground state.", "The crystal's relaxation moved far from the starting structure.", "The crystal lies 11 meV per atom above another structure of this formula, one built by analogy with a form of Al₂VCl₈, in space group C2/c."]}, "run_times": {"this_property": ["Drawing of randomly displaced supercells: 1 s on 4 vCPUs (Intel Xeon).", "r²SCAN+rVV10 single point, 112 runs: from 4 s (33 atoms, 2×2×2 k-mesh) to 43 s (55 atoms, 2×2×2 k-mesh) on 16 vCPUs, summing to 21 min.", "r²SCAN+rVV10 single point, 20 runs: from 13 s (33 atoms, 2 k-points) to 23 s (33 atoms, 4 k-points) on 4 vCPUs (Intel Xeon), summing to 6.2 min.", "r²SCAN DFPT permittivity and Born charges with their ground state (11 atoms, 30 k-points, further k-points of its own for the field's response): 22 s on 16 vCPUs (Intel Xeon).", "phono3py and FourPhonon, phonon Boltzmann transport with three-phonon scattering and randomly sampled four-phonon processes, after a fit of force constants to given forces (11 atoms, 990 three-phonon q-points): 5.4 min on 16 vCPUs (AMD EPYC).", "Together these used 7.5 vCPU-hours."]}}